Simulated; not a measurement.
{"formula": "SiO2", "space_group": "I-42d", "property": "relaxed structure and formation energy", "method": {"name": "r²SCAN", "program": "dft", "known_error": "On oxides and halides in our tests, it missed measured formation enthalpies by 0.07 eV per atom and volumes by 1% on average. Its competing phases and elements may have used any of our builds. Put on one zero, their energies agreed within 0.13 meV per atom in nine of ten, but about one magnetic run in fifty ended in another state."}, "notes": ["The hull is built from a list of measured and predicted phases of these elements, in the same method. Most of those were relaxed by a learned potential and then loosely by DFT, which in a few left the potential's cell as it was.", "The formation energy is relative to diamond Si and O₂ molecules.", "A real form can lie above another if it is made at high pressure or temperature. DFT can also misrank two forms, as r²SCAN puts rutile above anatase, and hcp Co above bcc.", "The gap in r²SCAN is typically 20 to 30% too narrow, by our tests."], "structure": {"cell": {"a": 4.946, "c": 7.314}, "sites": [["Si", "4a", 0, 0, 0], ["O", "8d", 0.0981, 0.25, 0.125]], "relaxed_in": "r²SCAN", "before_relaxation": {"source": "a calculated one from the Open Quantum Materials Database", "space_group": "Cc", "cell": {"a": 6.659, "b": 6.644, "c": 4.92, "beta": 131.4}, "sites": [["Si", "4a", 0, 0.1253, 0], ["O", "4a", 0.0604, 0.0729, 0.7375], ["O", "4a", 0.1891, 0.3112, 0.263]]}}, "values": {"formation_energy_eV_per_atom": -3.016, "energy_above_hull_meV_per_atom": 6, "cohesive_energy_eV_per_atom": 6.47, "band_gap_eV": 6.56, "gap_is_direct": true, "least_direct_gap_eV": 6.56, "density_g_per_cm3": 2.23, "volume_Å3_per_atom": 14.91, "magnetic_order": "none", "dimensions_of_bonding": 3, "is_polar": false, "nearest_neighbours_Å": {"Si–O": 1.61}, "neighbours": {"Si": "4 O at 1.61 Å [SiO₄ tetrahedron]", "O": "2 Si at 1.61 Å (145° apart)"}, "shortest_distances_of_other_pairs_Å": {"Si–Si": 3.08}, "lowest_mixture_of_other_formulas": [{"formula": "Si6O13", "space_group": "C2/m", "share_of_atoms": 0.745, "formation_energy_eV_per_atom": -2.693, "structure_is_from": "the Materials Project"}, {"formula": "Si5O8", "space_group": "P1", "share_of_atoms": 0.255, "formation_energy_eV_per_atom": -2.453, "structure_is_from": "the Materials Project"}], "energy_above_that_mixture_meV_per_atom": -384}, "measured": ["Measured on SiO2 (amorphous, fused silica): band gap 9.0 eV (298 K).", "Measured on SiO2 (amorphous, fused silica): band gap 8.7 eV.", "Measured on SiO2 (quartz, P3121): cohesive energy 434 kcal/mol.", "Measured on SiO2 (amorphous, silica glass): cohesive energy 6.42 eV per atom (mean atomisation enthalpy).", "Measured on SiO2 (phase not stated): cohesive energy 6.444 eV per atom (atomization enthalpy of polymeric solid).", "Measured on SiO2 (phase not stated): density 2.65 g/cm³ (crystalline).", "Measured on SiO2 (amorphous, fused quartz fiber): density 2.2 g/cm³.", "Measured on SiO2 (amorphous, vitreous): formation enthalpy -903.49 kJ/mol (298 K).", "Measured on SiO2 (α): formation enthalpy -910.7 kJ/mol, or -3.146 eV/atom (single crystal, 298.15 K, calorimetry).", "Measured on SiO2 (low-quartz, P3121): formation enthalpy -910.6 kJ/mol, or -3.1461 eV/atom (298 K).", "Measured on SiO2 (P42/mnm): optical gap 8.75 eV (single crystal, 290 K, optical absorption threshold).", "Measured on SiO2 (P3221): volume 12.56 Å³/atom (diffraction).", "Measured on SiO2 (P3221): volume 12.57 Å³/atom (diffraction).", "Measured on SiO2 (P3221): volume 12.58 Å³/atom (298 K, diffraction)."], "notes_on_the_results": {"notes": ["DFT reaches this structure both by itself and after a learned potential has taken the relaxation's first steps. No distortion of lower symmetry was looked for, except any that an order of spins or orbitals brings, so the crystal may be unstable against one.", "The crystal's relaxation began in space group Cc with 6 atoms in the primitive cell, and ended within 0.03 Å of the higher symmetry of space group I-42d.", "Through its 4 O, Si shares corners with 4 Si (Si–O–Si 145°).", "The crystal lies 6 meV per atom above another structure of this formula, a measured one (COD 9005017) in space group P3_221. That structure has a formation energy of −3.021 eV per atom and 12.6 Å³ per atom, and is listed with 9 atoms in its primitive cell. On its own mesh of k-points, that structure's gap is 6.6 eV in r²SCAN.", "The relaxed crystal is itself among the listed phases, one from the Materials Project, and the Materials Project or the COD lists a sample in that entry's space group, which needn't be the relaxed crystal's.", "No moments survive from a start with parallel spins.", "The band gap is direct, at Γ."]}, "run_times": {"relaxation_and_ground_state": ["The learned potential PET-MAD, first guess at the structure, which DFT may not use (6 atoms): 12 s on 4 vCPUs (AMD EPYC).", "r²SCAN single point, 2 runs (6 atoms, 5×5×5 k-mesh, spin-polarised): 11 s each on 4 vCPUs (Intel Xeon).", "r²SCAN relaxation, 2 runs (6 atoms): 7 s (75 k-points, 5 steps) and 15 s (5×5×5 k-mesh, 9 steps) on 4 vCPUs (Intel Xeon).", "r²SCAN relaxation (6 atoms, 432 k-points, 2 steps): 8 s on 16 vCPUs (Intel Xeon).", "r²SCAN single point with band energies, 2 runs (6 atoms, 5×5×5 k-mesh): 6 s (bands at 5 k-points) and 12 s (bands at 185 k-points) on 4 vCPUs (Intel Xeon).", "Together these used 7.1 vCPU-minutes."]}}